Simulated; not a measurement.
{"material": "amorphous La₀.₈Si₀.₂O₀.₉₇N₀.₄₂ on monolayer MoS₂", "family": "amorphous insulators on monolayer channels", "design": {"channel": "MoS2", "host": "La", "guest": "Si", "share": 0.2, "nitrogen": 0.3}, "what": "one cell of amorphous La₀.₈Si₀.₂O₀.₉₇N₀.₄₂", "formula": "La33N17O40Si8", "method": "Quenched from the melt with the learned potential PET-MAD, which also gave the vibrations, and relaxed with its cell in r²SCAN (our DFT code). The gap with vibrations is from one snapshot, so its difference from the gap at rest is noisy. A gap is at Γ. It passes over one filled level for every 20 anions, and up to as many empty ones that are spread over fewer than ten atoms. The optical permittivity is from r²SCAN in VASP.", "check_against_measurements": {"summary": "This method failed its check, against 20 barriers for holes by photoemission on MoS₂ and WS₂ of one or more layers. A change of insulator was 1.31 eV off (root mean square), where 0.5 was allowed and predicting no change gives 1.28. The values were 1.0 eV off, and the worst, one each of TiO₂ and ZnO, 2.5 eV. Three changes of channel on silica were 0.95 eV off, against 0.57. Six conduction edges by internal photoemission were from 0.4 eV too low to 1.4 eV too high. These figures are from before hydrogen was tethered to the anions in the melt. The channel's gap, which the barrier for electrons subtracts, is unchecked, as are the density, the permittivity and the bonds.", "properties": {}}, "caveats": ["By our own rule, a cell is partly crystallised if its cations' strongest Bragg peak is over half a perfect crystal's. Glassy ones have 0.15 to 0.4 of it, and some lie between.", "The hybrid's gaps of these glasses can miss those of real films by about 2 eV either way. Silica's is 9.9 eV against a measured 8.9 (Afanas'ev and Stesmans, 2000)."], "quench_ps": 13.8, "partly_crystallised": false, "density_g_cm3": 5.788, "optical_permittivity_zz": 4.623, "gap_ev": {"r2scan": 2.713, "hse06": 3.473, "dielectric_dependent_pbe0": 3.952, "dielectric_dependent_pbe0_with_vibrations": 3.798}, "cations": {"La": {"anions_around": 6.333, "median_bond_angstrom": 2.517}, "Si": {"anions_around": 4.0, "median_bond_angstrom": 1.684}}, "largest_force_left_ev_angstrom": 0.034, "structure_from_learned_potential": {"lattice_angstrom": [[11.742, 0.0, 0.0], [0.0, 11.742, 0.0], [0.0, 0.0, 11.742]], "sites_fractional": [["La", 0.5701, 0.9521, 0.4381], ["La", 0.3482, 0.6672, 0.9221], ["La", 0.0695, 0.2431, 0.6296], ["La", 0.6176, 0.1008, 0.1478], ["La", 0.7046, 0.4102, 0.1397], ["O", 0.521, 0.4666, 0.3746], ["N", 0.754, 0.8059, 0.3851], ["La", 0.5002, 0.9436, 0.8997], ["O", 0.7433, 0.5935, 0.8177], ["O", 0.5609, 0.5476, 0.0424], ["N", 0.195, 0.2704, 0.1412], ["N", 0.4758, 0.2979, 0.8412], ["O", 0.8963, 0.1259, 0.7465], ["La", 0.1045, 0.5495, 0.5103], ["O", 0.19, 0.7211, 0.5941], ["O", 0.98, 0.5928, 0.7055], ["O", 0.9404, 0.8432, 0.5249], ["O", 0.7684, 0.6991, 0.5857], ["La", 0.3469, 0.9456, 0.1952], ["N", 0.8874, 0.8855, 0.8219], ["Si", 0.8309, 0.1455, 0.2756], ["O", 0.434, 0.8013, 0.0404], ["La", 0.0463, 0.7875, 0.7094], ["N", 0.1462, 0.4344, 0.6809], ["La", 0.7065, 0.7923, 0.7605], ["O", 0.4677, 0.685, 0.51], ["La", 0.8088, 0.481, 0.6418], ["La", 0.4227, 0.5194, 0.2014], ["N", 0.5045, 0.7062, 0.2823], ["O", 0.3754, 0.8577, 0.4125], ["O", 0.3224, 0.4558, 0.0204], ["O", 0.1276, 0.7824, 0.2677], ["N", 0.8946, 0.4074, 0.0562], ["Si", 0.6065, 0.2364, 0.8542], ["N", 0.2133, 0.804, 0.854], ["La", 0.7485, 0.1254, 0.6153], ["La", 0.61, 0.7322, 0.1117], ["Si", 0.4049, 0.7227, 0.3864], ["O", 0.7004, 0.9034, 0.1819], ["O", 0.0867, 0.5639, 0.2765], ["La", 0.4157, 0.1683, 0.6707], ["O", 0.7048, 0.3173, 0.7904], ["O", 0.6027, 0.4877, 0.6134], ["Si", 0.7848, 0.9158, 0.2947], ["La", 0.122, 0.4475, 0.0967], ["La", 0.2746, 0.391, 0.8297], ["La", 0.0687, 0.1135, 0.1384], ["La", 0.3523, 0.8024, 0.6523], ["O", 0.9268, 0.7276, 0.0701], ["N", 0.994, 0.0662, 0.9413], ["La", 0.3806, 0.2546, 0.0505], ["O", 0.6078, 0.1112, 0.7913], ["O", 0.1904, 0.958, 0.0639], ["N", 0.1006, 0.533, 0.9038], ["O", 0.3876, 0.2956, 0.5072], ["O", 0.66, 0.2338, 0.986], ["La", 0.2306, 0.2319, 0.3717], ["La", 0.652, 0.6161, 0.4176], ["Si", 0.0521, 0.4904, 0.7729], ["N", 0.1061, 0.3547, 0.454], ["O", 0.4919, 0.7583, 0.7952], ["O", 0.2354, 0.2035, 0.77], ["O", 0.0713, 0.9932, 0.7289], ["O", 0.491, 0.0781, 0.3005], ["La", 0.4138, 0.4889, 0.5528], ["La", 0.893, 0.5721, 0.9445], ["La", 0.9138, 0.6847, 0.2781], ["Si", 0.9564, 0.0142, 0.8092], ["O", 0.8996, 0.544, 0.4502], ["N", 0.7169, 0.9221, 0.5924], ["O", 0.3754, 0.9857, 0.7343], ["O", 0.7418, 0.59, 0.2307], ["N", 0.7508, 0.0445, 0.3496], ["N", 0.2932, 0.6273, 0.3646], ["O", 0.2394, 0.6425, 0.135], ["O", 0.39, 0.5369, 0.7551], ["N", 0.4418, 0.0594, 0.0506], ["La", 0.5717, 0.4922, 0.8241], ["La", 0.9238, 0.355, 0.3746], ["La", 0.1188, 0.7845, 0.0376], ["La", 0.8696, 0.2523, 0.9234], ["N", 0.7459, 0.2679, 0.2807], ["O", 0.6735, 0.863, 0.9545], ["O", 0.9436, 0.3984, 0.794], ["O", 0.1983, 0.0451, 0.2827], ["N", 0.969, 0.1525, 0.3209], ["O", 0.5647, 0.1258, 0.5356], ["La", 0.5536, 0.2646, 0.3826], ["La", 0.8499, 0.921, 0.0257], ["O", 0.8347, 0.1089, 0.1339], ["La", 0.0639, 0.9776, 0.4088], ["Si", 0.191, 0.6595, 0.2677], ["La", 0.2114, 0.0198, 0.867], ["Si", 0.801, 0.8238, 0.5247], ["O", 0.5045, 0.3173, 0.1866], ["O", 0.9154, 0.8977, 0.2478], ["O", 0.1606, 0.1134, 0.5124], ["O", 0.8588, 0.3, 0.5564]]}, "structure_after_r2scan": {"lattice_angstrom": [[11.92, 0.01, 0.023], [0.01, 11.63, 0.108], [0.023, 0.108, 11.771]], "sites_fractional": [["La", 0.5704, 0.9473, 0.4397], ["La", 0.3515, 0.6671, 0.9397], ["La", 0.0676, 0.238, 0.6335], ["La", 0.6156, 0.0993, 0.1422], ["La", 0.7057, 0.4108, 0.1387], ["O", 0.5209, 0.461, 0.3755], ["N", 0.7517, 0.8043, 0.3905], ["La", 0.5002, 0.9437, 0.9005], ["O", 0.7447, 0.5928, 0.822], ["O", 0.5549, 0.5505, 0.0495], ["N", 0.1983, 0.2756, 0.135], ["N", 0.4759, 0.3119, 0.8315], ["O", 0.8897, 0.1178, 0.7488], ["La", 0.1039, 0.5485, 0.5102], ["O", 0.1928, 0.7224, 0.5965], ["O", 0.98, 0.592, 0.7025], ["O", 0.9399, 0.8378, 0.5244], ["O", 0.7683, 0.695, 0.591], ["La", 0.3467, 0.9506, 0.1951], ["N", 0.8988, 0.8772, 0.8324], ["Si", 0.8275, 0.1465, 0.2724], ["O", 0.4338, 0.8071, 0.0491], ["La", 0.0513, 0.787, 0.7101], ["N", 0.1429, 0.4308, 0.6801], ["La", 0.7171, 0.7957, 0.7683], ["O", 0.4668, 0.6891, 0.5076], ["La", 0.8094, 0.4797, 0.6447], ["La", 0.4237, 0.5154, 0.2049], ["N", 0.5073, 0.6971, 0.2819], ["O", 0.3791, 0.8591, 0.3939], ["O", 0.3216, 0.4645, 0.0139], ["O", 0.1305, 0.7856, 0.2711], ["N", 0.8902, 0.405, 0.0538], ["Si", 0.6038, 0.2472, 0.8468], ["N", 0.2191, 0.8023, 0.8573], ["La", 0.7448, 0.1278, 0.6187], ["La", 0.6106, 0.7319, 0.1135], ["Si", 0.4064, 0.722, 0.3821], ["O", 0.7021, 0.8996, 0.1848], ["O", 0.0888, 0.5658, 0.2786], ["La", 0.4177, 0.1647, 0.6707], ["O", 0.7055, 0.3215, 0.7823], ["O", 0.6012, 0.4943, 0.6102], ["Si", 0.7826, 0.9144, 0.298], ["La", 0.1248, 0.4513, 0.0939], ["La", 0.2758, 0.399, 0.8217], ["La", 0.0696, 0.1209, 0.1348], ["La", 0.3566, 0.7806, 0.6678], ["O", 0.9296, 0.7248, 0.0762], ["N", 0.9923, 0.0691, 0.9434], ["La", 0.3843, 0.2608, 0.0418], ["O", 0.6004, 0.1191, 0.7876], ["O", 0.1897, 0.9624, 0.0615], ["N", 0.0958, 0.5282, 0.9008], ["O", 0.3858, 0.2907, 0.5045], ["O", 0.6538, 0.2391, 0.9795], ["La", 0.2262, 0.2298, 0.3749], ["La", 0.651, 0.6136, 0.4197], ["Si", 0.049, 0.4868, 0.771], ["N", 0.1039, 0.3538, 0.4554], ["O", 0.5076, 0.7442, 0.8131], ["O", 0.2423, 0.204, 0.7713], ["O", 0.0708, 0.9964, 0.732], ["O", 0.4932, 0.0708, 0.2981], ["La", 0.4131, 0.485, 0.5458], ["La", 0.896, 0.5728, 0.9464], ["La", 0.914, 0.6813, 0.2825], ["Si", 0.9581, 0.0118, 0.8146], ["O", 0.9015, 0.5429, 0.4496], ["N", 0.7235, 0.9211, 0.598], ["O", 0.3794, 0.9769, 0.7324], ["O", 0.7434, 0.5893, 0.232], ["N", 0.748, 0.045, 0.3473], ["N", 0.2953, 0.6259, 0.3646], ["O", 0.2395, 0.6457, 0.1369], ["O", 0.3814, 0.5548, 0.7417], ["N", 0.4426, 0.0654, 0.0456], ["La", 0.5657, 0.5127, 0.8126], ["La", 0.9228, 0.3519, 0.3766], ["La", 0.1168, 0.7899, 0.0398], ["La", 0.8629, 0.2504, 0.9222], ["N", 0.7448, 0.2706, 0.2813], ["O", 0.6763, 0.8799, 0.9572], ["O", 0.9428, 0.3935, 0.7908], ["O", 0.1946, 0.0474, 0.2811], ["N", 0.9651, 0.1515, 0.3141], ["O", 0.5633, 0.1211, 0.5342], ["La", 0.5538, 0.2575, 0.3782], ["La", 0.8518, 0.9214, 0.0333], ["O", 0.8285, 0.1129, 0.1306], ["La", 0.0607, 0.9729, 0.4026], ["Si", 0.1925, 0.6609, 0.2699], ["La", 0.2145, 0.018, 0.8637], ["Si", 0.8019, 0.82, 0.528], ["O", 0.5029, 0.3136, 0.1845], ["O", 0.9122, 0.8958, 0.2523], ["O", 0.1521, 0.1089, 0.5118], ["O", 0.8595, 0.2965, 0.5578]]}, "run_times": ["r²SCAN and HSE06 on the channel in our DFT code, 2 runs (3 to 12 atoms): 8 to 30 s each on 16 vCPUs (AMD EPYC, Intel Xeon).", "melt, quench and vibrations of the glass with PET-MAD, 6 runs (98 atoms): 1,778 to 2,466 s each on 4 vCPUs (AMD EPYC).", "r²SCAN relaxation of the glass in our DFT code, 6 runs (98 atoms): 191 to 949 s each on 16 vCPUs (AMD EPYC, Intel Xeon).", "levels of the glass in our DFT code, once with HSE06 and twice with dielectric-dependent PBE0, 6 runs (98 atoms): 305 to 619 s each on 16 vCPUs (AMD EPYC, Intel Xeon).", "melt and quench of the film with PET-MAD, 16 runs (119 atoms): 1,715 to 2,528 s each on 4 vCPUs (AMD EPYC).", "relaxation of the sheet on the film with PET-MAD and D3, 16 runs (155 atoms): 353 to 693 s each on 4 vCPUs (AMD EPYC).", "r²SCAN+rVV10 relaxation of the stack in our DFT code, 15 runs (155 atoms): 92 to 484 s each on 16 vCPUs (AMD EPYC, Intel Xeon).", "r²SCAN+rVV10 relaxation of the stack in our DFT code, with no result as it stopped with an error, 2 runs: 396 to 508 s each on 16 vCPUs (AMD EPYC)."]}